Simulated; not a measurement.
{"formula": "InHF", "space_group": "C2/m", "property": "orbital make-up of the electronic states", "method": {"name": "r²SCAN+rVV10, with Löwdin's projections of the states", "program": "our DFT code", "known_error": "In our tests on 61 crystals, our DFT code and VASP agreed within 0.05 eV on a centre and 1 point on a share nine times in ten, but another choice of orbitals often changes a share by 10 to 60% of itself, and typically moves a centre by 0.1 eV, or by 0.3 for an early metal's d and 0.7 for a metal's p."}, "notes": ["Our DFT code projects the states on free atoms' orbitals, made orthogonal by Löwdin's method, and our own script averages over energy, so counts and shares are approximate.", "A shell's centre is the mean energy of the middle 80% of its filled states, over all its element's atoms, and its marks are the means around their 10% and 90% points. Its count includes its share of the bonds, so a formally empty shell has one too.", "What a shell has below the lowest energy that is counted, as in the 2s bands of N, O and F, is left out, so its count can be short.", "Energies are from the Fermi level, and states are counted down to −12 eV, or −17 for In 5s. A shell may have gaps between its marks, so its centre is a mean and needn't be a level. Weight in a distant band can pull a mark far out, and the centre too.", "Densities of states are of both spins, and are converged to about 5%, except beside narrow peaks and in dips. Those at the Fermi level are averaged over about 0.1 eV, so beside a steep edge they take in its tail.", "The rest of the states lies in shells that aren't named, such as most elements' outer s, or in no orbital, as between the atoms.", "These states are calculated without spin–orbit coupling, which would split In 5p."], "values": {"filled_shells": {"In 5s": {"electrons_per_atom": 1.4, "centre_eV": -4.4, "lower_mark_eV": -8.3, "upper_mark_eV": -1.2}, "In 5p": {"electrons_per_atom": 1.0, "centre_eV": -4.5, "lower_mark_eV": -8.0, "upper_mark_eV": -1.4}, "H 1s": {"electrons_per_atom": 1.0, "centre_eV": -7.54, "lower_mark_eV": -8.6, "upper_mark_eV": -5.3}, "F 2p": {"electrons_per_atom": 5.6, "centre_eV": -6.35, "lower_mark_eV": -8.0, "upper_mark_eV": -5.0}}, "states_at_the_fermi_level_per_eV_per_atom": 0.064, "mean_states_per_eV_per_atom_in_ranges_from_the_fermi_level": {"−1.5 to 0 eV": 0.072, "−0.3 to 0 eV": 0.047, "0 to 0.3 eV": 0.077, "0 to 1.5 eV": 0.15}, "shares_at_the_fermi_level_percent": {"In 5p": 64, "In 5s": 23, "F 2p": 6, "H 1s": 1, "the rest": 5}, "states_at_the_fermi_level_per_eV_per_atom_of_its_element": {"In 5s": 0.045, "In 5p": 0.12, "H 1s": 0.002, "F 2p": 0.012}}, "structure": {"cell": {"a": 9.934, "b": 3.868, "c": 5.391, "beta": 116.35}, "sites": [["In", "4i", 0.1731, 0, 0.6619], ["H", "4g", 0, 0.0966, 0], ["F", "4i", 0.3485, 0, 0.1067]], "relaxed_in": "r²SCAN+rVV10", "starting_structure": "a calculated one from the Alexandria database"}, "ground_state": {"method": "r²SCAN+rVV10", "program": "our DFT code", "energy_above_hull_meV_per_atom": 79, "magnetic_order": "none"}, "notes_on_the_results": {"notes": ["Within 1.5 eV of the Fermi level the density of states, per eV and atom and averaged over about 0.1 eV, is highest (0.26) at +0.70 eV. It stays above half of that from +0.43 to +1.23 eV. Within 1.5 eV of the Fermi level it is lowest (0.038) at −0.30 eV.", "The remaining notes are on the crystal's structure and ground state.", "The crystal's relaxation began in space group P-1 with 6 atoms in the primitive cell, and ended within 0.03 Å of the higher symmetry of space group C2/m."]}, "run_times": {"this_property": ["Our DFT code, r²SCAN+rVV10 single point with density of states (6 atoms, 640 k-points, 3,990-point k-mesh for the density of states): 49 s on 16 vCPUs (Intel Xeon)."]}}